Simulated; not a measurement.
{"material": "amorphous SiO₂/largely crystalline HfO₂ with an oxide layer of 75% Ta and 25% Pm", "family": "dipole layers between amorphous silica and largely crystalline hafnia", "design": {"dopant": "Pm", "codopant": "Ta", "share": 75}, "added_cations_1e14_per_cm2": {"Pm": 1.81, "Ta": 5.44}, "method": "Learned potentials made this structure. NEP89 quenched the two films, and PET-MAD relaxed them, and then, with every mass set to 25 u, melted the middle of the stack at 5000 K, held it at 3200 K for 4.5 ps, cooled it to 1400 K in 9 ps and then to 100 K, and relaxed it. r²SCAN in our DFT code at 500 eV (PAW, Γ point, dipole correction) then relaxed it for up to 12 steps, towards 0.12 eV/Å. Atoms tagged 0 stayed where the potentials put them, and those tagged 2 moved as one body. The undoped stacks' and crystalline oxides' values were calculated beforehand in our DFT code, with the same PAW files. A threshold shift is the vacuum step of a blank, which is the same stack with a layer of HfO₂, less this stack's. The learned potential is poor for open 4f shells, so it melted La in place of Pm, and only the DFT relaxation tells the two apart. There Pm is trivalent, with its 4f electrons held in the core, so their levels are left out of the gap.", "check_against_measurements": "This method missed its check: for six elements, differences between mean shifts were 0.32 V off, where 0.25 was allowed and predicting no change gives 0.44. That supports a large change's direction, and not its size. The other quantities are unchecked. No measured shift was compared for Pm.", "limits": "There is no silicon channel, gate metal or fixed charge, and the layer was put at the interface by hand. The potentials have no explicit long-range electrostatics. PET-MAD's energies favour large dipoles more than r²SCAN's do, so it probably exaggerates differences between layers. The slab's free faces can set its gap. The melt's height is fixed by an assumed volume for each oxide, which the added thickness mostly repeats.", "note": "This is one small glass. Its step scatters from glass to glass by 0.6 to 1.2 V, depending on the layer, so only the mean of many is a prediction. A state's shares are as our DFT code divides it among the atoms, and another division would give other shares.", "caution": "Some of these results are doubtful; see the notes after them.", "zero_of_the_shifts": "The blank only adds HfO₂ to HfO₂, which should shift nothing, yet its vacuum step lies 0.26 ± 0.05 V from that of the stack with no layer, for an unknown cause. So the zero of these shifts is unsure by about that much, and those from the blank were mostly more negative than the measured ones. This layer's mean shift is negative from the blank and positive from the stack with no layer, so the calculation doesn't show which way it moves a threshold.", "threshold_shift_of_all_cells_V": {"mean": -0.23, "standard_error": 0.068, "cells": 128, "mean_from_the_stack_with_no_layer": 0.035}, "r2SCAN": {"vacuum_step_hafnia_less_silica_eV": -1.889, "slab_gap_eV": 4.069, "highest_filled_state_shares": {"O": 0.96, "Si": 0.03, "Hf": 0.0, "Ta": 0.0, "Pm": 0.01}, "lowest_empty_state_shares": {"O": 0.37, "Si": 0.01, "Hf": 0.15, "Ta": 0.46, "Pm": 0.01}, "threshold_shift_V": 0.318, "largest_force_left_eV_per_angstrom": 0.097, "dopants": {"Pm": {"effective_coordination_number": 5.24, "oxygen_bond_angstrom": 2.366, "share_of_its_oxygens_on_Si": 0.58, "share_of_its_oxygens_on_Hf": 0.5}, "Ta": {"effective_coordination_number": 4.73, "oxygen_bond_angstrom": 1.925, "share_of_its_oxygens_on_Si": 0.38, "share_of_its_oxygens_on_Hf": 0.42}}, "Si_O_Si_bridges": 41, "oxygens_on_one_Si": 14, "O_O_bonds": 0}, "structure_from_the_learned_potentials": {"cell_angstrom": [10.5, 10.5, 30.0], "elements": "O Si Si O O Si Si O O Si O O O O O O Si Si O O O O O Si O O O O O Si O O Si Si Si O O O O O Si O Si O O Si O Si O O O O O O Si Si Si O Si O Si O O O O O Si Si Si O O O O O O O Hf O O Hf Hf O Hf O Hf O O Hf O O O Hf O O Hf O Hf O O Hf O O O O Hf O O O Hf Hf O O O Hf O Hf O Hf O O O Hf O Hf O Hf O O O Hf O O Hf O O Hf O Hf O O O Hf O O O Ta O Ta O O Ta Ta O O Pm O Ta O O O Pm O O O Ta O O O O O", "tags": "01110110100100100000110011110000010110001101001101000110001101001101100012212112121121211212222111121122221221122221211121122112121112212211212211111111111111111111111111", "positions_angstrom": [[3.617, 1.126, 7.519], [0.071, 1.963, 11.772], [5.539, 3.122, 11.9], [7.895, 0.915, 10.346], [2.63, 7.328, 5.693], [6.873, 9.453, 13.935], [3.018, 1.347, 11.565], [6.095, 4.151, 5.93], [7.33, 10.062, 12.512], [1.507, 3.139, 6.315], [9.418, 0.23, 6.146], [1.788, 8.24, 10.055], [2.141, 4.634, 6.076], [0.182, 6.115, 6.138], [6.002, 3.033, 10.338], [10.441, 2.784, 5.983], [6.279, 2.517, 6.12], [1.749, 6.162, 6.469], [7.219, 9.412, 6.998], [8.988, 1.961, 8.069], [3.671, 10.439, 12.06], [5.377, 4.59, 12.49], [2.459, 2.173, 5.419], [8.832, 9.543, 7.099], [1.596, 4.978, 13.924], [2.744, 8.645, 13.837], [9.57, 7.922, 10.665], [3.898, 8.44, 17.382], [9.32, 8.074, 6.703], [2.61, 7.685, 8.788], [4.846, 8.746, 6.46], [6.202, 2.205, 7.719], [6.778, 5.261, 6.92], [7.764, 1.02, 11.969], [9.443, 6.507, 7.074], [10.397, 1.482, 10.218], [6.667, 2.097, 12.525], [1.699, 2.822, 7.91], [9.465, 6.393, 8.706], [7.808, 2.2, 5.668], [0.628, 7.948, 11.14], [4.92, 7.413, 11.463], [3.26, 8.761, 6.236], [9.123, 5.572, 11.386], [5.09, 1.649, 5.403], [9.194, 1.832, 6.445], [2.884, 1.514, 9.965], [3.766, 9.873, 13.578], [9.324, 9.931, 8.598], [7.072, 6.59, 10.184], [3.969, 6.852, 9.102], [2.619, 8.9, 7.714], [6.53, 4.688, 8.42], [1.541, 1.453, 12.237], [2.24, 5.029, 15.462], [3.077, 2.262, 8.546], [6.088, 8.315, 7.366], [6.265, 6.781, 6.875], [8.708, 6.609, 10.175], [0.1, 3.553, 12.131], [3.602, 1.123, 5.888], [4.017, 2.51, 12.084], [8.343, 5.433, 6.576], [1.749, 6.509, 8.076], [5.242, 9.404, 14.02], [9.246, 1.413, 12.549], [5.746, 3.326, 8.797], [9.157, 0.918, 9.31], [5.489, 7.215, 10.001], [5.972, 8.356, 8.998], [3.092, 10.142, 5.386], [4.138, 3.494, 8.647], [9.374, 7.676, 18.977], [0.267, 7.84, 22.591], [0.316, 9.592, 24.545], [1.399, 0.126, 18.763], [1.682, 9.59, 23.071], [3.782, 4.674, 20.435], [5.123, 2.38, 16.232], [6.93, 2.583, 23.089], [0.282, 8.028, 20.5], [5.519, 0.838, 22.601], [6.508, 2.381, 17.707], [6.872, 8.044, 18.813], [9.522, 4.334, 24.181], [3.618, 7.682, 19.928], [8.374, 9.588, 24.611], [0.038, 4.13, 20.479], [9.013, 7.976, 16.173], [8.042, 4.333, 22.802], [9.213, 10.201, 17.607], [6.93, 6.084, 23.089], [3.117, 9.588, 24.605], [8.376, 6.087, 24.611], [1.681, 2.589, 23.068], [6.936, 0.702, 18.814], [4.662, 6.663, 16.926], [1.051, 4.649, 18.87], [3.339, 0.53, 17.374], [6.934, 9.585, 23.084], [8.932, 5.107, 14.236], [6.68, 9.569, 20.882], [5.56, 2.583, 24.561], [5.515, 4.333, 22.603], [1.68, 6.09, 23.07], [2.796, 7.84, 22.787], [8.973, 5.226, 20.005], [8.045, 7.835, 22.797], [9.52, 7.836, 24.181], [5.654, 4.254, 20.295], [5.487, 6.084, 18.765], [5.516, 7.829, 22.602], [8.375, 2.583, 24.614], [9.523, 0.837, 24.18], [5.561, 6.082, 24.561], [5.546, 7.764, 20.374], [0.265, 4.339, 22.589], [5.656, 0.94, 20.432], [1.593, 9.491, 20.941], [8.984, 5.682, 17.1], [0.318, 2.589, 24.546], [2.664, 5.856, 19.419], [6.684, 2.614, 21.048], [4.264, 4.337, 24.183], [5.56, 9.586, 24.552], [0.111, 7.223, 17.197], [1.192, 6.161, 20.941], [2.799, 0.838, 22.785], [6.605, 6.1, 20.924], [4.264, 7.836, 24.183], [3.224, 5.521, 17.567], [9.55, 9.803, 20.527], [0.482, 0.9, 20.342], [2.795, 4.342, 22.787], [0.316, 6.087, 24.547], [8.142, 9.544, 19.156], [0.27, 0.843, 22.589], [4.265, 0.836, 24.181], [9.895, 2.415, 19.485], [1.44, 2.552, 21.005], [8.047, 0.836, 22.794], [7.756, 6.06, 18.685], [3.118, 2.589, 24.598], [3.118, 6.09, 24.602], [10.181, 7.156, 13.93], [2.891, 9.41, 18.732], [3.34, 0.672, 14.535], [9.162, 0.546, 15.975], [0.955, 5.593, 16.301], [6.567, 6.322, 16.159], [8.172, 6.646, 15.192], [3.408, 1.748, 16.053], [0.708, 9.097, 12.256], [10.1, 10.092, 14.542], [3.675, 6.094, 12.741], [3.639, 5.879, 15.183], [0.727, 8.696, 14.163], [2.419, 3.424, 15.946], [8.184, 2.154, 16.575], [0.196, 1.611, 16.072], [10.245, 3.531, 17.165], [4.202, 10.155, 19.853], [1.451, 7.804, 18.748], [1.18, 8.373, 16.017], [10.329, 5.295, 12.847], [7.349, 7.88, 14.016], [7.016, 4.09, 18.542], [7.478, 10.364, 15.129], [1.092, 6.49, 11.817], [5.03, 2.46, 19.196]]}, "structure_after_r2SCAN": {"cell_angstrom": [10.5, 10.5, 30.0], "elements": "O Si Si O O Si Si O O Si O O O O O O Si Si O O O O O Si O O O O O Si O O Si Si Si O O O O O Si O Si O O Si O Si O O O O O O Si Si Si O Si O Si O O O O O Si Si Si O O O O O O O Hf O O Hf Hf O Hf O Hf O O Hf O O O Hf O O Hf O Hf O O Hf O O O O Hf O O O Hf Hf O O O Hf O Hf O Hf O O O Hf O Hf O Hf O O O Hf O O Hf O O Hf O Hf O O O Hf O O O Ta O Ta O O Ta Ta O O Pm O Ta O O O Pm O O O Ta O O O O O", "tags": "01110110100100100000110011110000010110001101001101000110001101001101100012212112121121211212222111121122221221122221211121122112121112212211212211111111111111111111111111", "positions_angstrom": [[3.617, 1.126, 7.519], [0.136, 1.786, 11.736], [5.565, 2.992, 11.9], [7.924, 0.945, 10.326], [2.63, 7.328, 5.693], [6.924, 9.266, 13.784], [3.069, 1.166, 11.528], [6.095, 4.151, 5.93], [7.344, 9.971, 12.397], [1.507, 3.139, 6.315], [9.418, 0.23, 6.146], [1.758, 8.248, 10.022], [2.141, 4.634, 6.076], [0.182, 6.115, 6.138], [5.994, 2.98, 10.33], [10.441, 2.784, 5.983], [6.279, 2.517, 6.12], [1.749, 6.162, 6.469], [7.219, 9.412, 6.998], [8.988, 1.961, 8.069], [3.647, 10.181, 11.898], [5.275, 4.45, 12.47], [2.459, 2.173, 5.419], [8.832, 9.543, 7.099], [1.649, 4.778, 13.711], [2.851, 8.253, 13.651], [9.549, 7.864, 10.697], [3.919, 8.118, 17.215], [9.32, 8.074, 6.703], [2.61, 7.685, 8.788], [4.846, 8.746, 6.46], [6.202, 2.205, 7.719], [6.778, 5.261, 6.92], [7.819, 0.951, 11.946], [9.443, 6.507, 7.074], [10.462, 1.34, 10.183], [6.78, 2.066, 12.525], [1.699, 2.822, 7.91], [9.465, 6.393, 8.706], [7.808, 2.2, 5.668], [0.625, 7.874, 11.097], [4.888, 7.35, 11.467], [3.26, 8.761, 6.236], [9.137, 5.454, 11.265], [5.09, 1.649, 5.403], [9.194, 1.832, 6.445], [2.906, 1.5, 9.959], [3.803, 9.552, 13.386], [9.324, 9.931, 8.598], [7.056, 6.582, 10.185], [3.969, 6.852, 9.102], [2.619, 8.9, 7.714], [6.53, 4.688, 8.42], [1.603, 1.31, 12.223], [2.258, 4.713, 15.264], [3.077, 2.262, 8.546], [6.088, 8.315, 7.366], [6.265, 6.781, 6.875], [8.687, 6.572, 10.153], [0.112, 3.389, 11.987], [3.602, 1.123, 5.888], [4.137, 2.21, 12.136], [8.343, 5.433, 6.576], [1.749, 6.509, 8.076], [5.298, 9.207, 13.874], [9.327, 1.228, 12.544], [5.746, 3.326, 8.797], [9.176, 0.906, 9.291], [5.472, 7.212, 10.002], [5.972, 8.356, 8.998], [3.092, 10.142, 5.386], [4.138, 3.494, 8.647], [9.368, 7.274, 18.801], [0.244, 7.426, 22.386], [0.293, 9.177, 24.341], [1.341, -0.293, 18.559], [1.659, 9.175, 22.866], [3.766, 4.281, 20.212], [5.116, 1.93, 16.028], [6.908, 2.168, 22.885], [0.269, 7.631, 20.304], [5.496, 0.423, 22.396], [6.481, 1.991, 17.505], [6.876, 7.646, 18.594], [9.499, 3.919, 23.977], [3.622, 7.316, 19.747], [8.351, 9.173, 24.407], [0.072, 3.742, 20.274], [9.026, 7.627, 16.068], [8.019, 3.918, 22.598], [9.254, 9.898, 17.464], [6.907, 5.669, 22.884], [3.094, 9.173, 24.401], [8.353, 5.672, 24.406], [1.658, 2.174, 22.864], [6.91, 0.3, 18.596], [4.66, 6.349, 16.72], [1.051, 4.296, 18.65], [3.278, 0.198, 17.222], [6.911, 9.17, 22.88], [8.952, 4.877, 14.033], [6.664, 9.155, 20.667], [5.537, 2.168, 24.357], [5.492, 3.918, 22.398], [1.657, 5.675, 22.866], [2.774, 7.425, 22.582], [8.994, 4.794, 19.775], [8.022, 7.42, 22.593], [9.498, 7.421, 23.976], [5.634, 3.84, 20.096], [5.455, 5.727, 18.562], [5.493, 7.414, 22.398], [8.352, 2.168, 24.41], [9.5, 0.422, 23.975], [5.538, 5.667, 24.357], [5.551, 7.348, 20.159], [0.242, 3.924, 22.385], [5.647, 0.531, 20.22], [1.574, 9.091, 20.741], [8.941, 5.288, 16.892], [0.295, 2.174, 24.342], [2.673, 5.489, 19.203], [6.676, 2.2, 20.847], [4.241, 3.922, 23.979], [5.537, 9.171, 24.348], [0.126, 6.814, 17.029], [1.198, 5.752, 20.743], [2.776, 0.423, 22.58], [6.618, 5.686, 20.71], [4.241, 7.421, 23.979], [3.209, 5.198, 17.34], [9.529, 9.409, 20.323], [0.436, 0.506, 20.115], [2.772, 3.927, 22.583], [0.294, 5.672, 24.343], [8.133, 9.147, 18.937], [0.247, 0.428, 22.385], [4.242, 0.421, 23.977], [9.918, 2.058, 19.236], [1.426, 2.134, 20.801], [8.024, 0.421, 22.59], [7.748, 5.655, 18.5], [3.095, 2.174, 24.393], [3.095, 5.676, 24.398], [10.213, 6.927, 13.82], [2.871, 9.047, 18.551], [3.263, 0.261, 14.389], [9.223, 0.297, 15.865], [0.924, 5.183, 16.097], [6.535, 6.048, 15.905], [8.164, 6.39, 14.998], [3.362, 1.387, 15.867], [0.743, 8.991, 12.244], [10.21, 9.772, 14.547], [3.625, 5.945, 12.641], [3.629, 5.623, 14.989], [0.826, 8.403, 14.083], [2.496, 3.122, 15.688], [8.224, 1.897, 16.478], [0.242, 1.396, 15.944], [10.199, 3.252, 17.037], [4.139, 9.824, 19.686], [1.449, 7.408, 18.577], [1.26, 7.965, 15.92], [10.356, 5.124, 12.686], [7.429, 7.703, 13.839], [6.963, 3.717, 18.346], [7.547, 10.127, 15.008], [1.116, 6.391, 11.705], [5.02, 2.069, 19.005]]}, "notes_on_the_results": {"known_limit": "Where our DFT code holds a lanthanide's 4f shell in the core, it uses pslibrary's PAW files with an added f projector. That projector was set by agreement with VASP, so a repeat in VASP isn't wholly independent. "}, "run_times": ["melt and quench of 2 cells with the learned potential PET-MAD, 64 runs (170 atoms): 2,063 to 6,745 s each on 4 vCPUs (AMD EPYC, Intel Xeon).", "r²SCAN relaxation in our DFT code, 128 runs (170 atoms): 132 to 729 s each on 16 vCPUs (AMD EPYC, Intel Xeon).", "HSE06 single point in our DFT code, 4 runs (170 atoms): 686 to 1,830 s each on 16 vCPUs (AMD EPYC, Intel Xeon)."]}